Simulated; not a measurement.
{"formula": "Y3Cu4Ag2", "space_group": "C2/m", "property": "optical response and colour of a metal", "method": {"name": "r²SCAN", "program": "dft", "known_error": "In our tests on 21 metals, its reflectance near 633 nm missed the measured one by 4 percentage points in the median, but by 19 to 28 in copper, TiN and AuAl₂, and in an earlier test by 38 in VN."}, "notes": ["The spectrum is that of independent particles, without local fields or spin–orbit coupling. The free electrons' damping isn't calculated, but taken as 0.1 eV. The transitions between bands are smeared by 0.1 eV, and their lifetimes, which would smooth peaks and dips, are left out.", "A reflectance is a flat surface's at normal incidence, and the colour is that of its mirror reflection in daylight. They and ε are means over polarisations. The film is free-standing and has that mean ε, and the sunlight is AM1.5G. The sphere is far smaller than the wavelength, and a value for a range is a mean over photon energy. The dip is the lowest clear local minimum from 390 to 750 nm, and its place is only rough.", "r²SCAN puts the filled d bands of Cu and Ag too high, so any transitions from them begin too low, in a true metal by some tenths of an eV.", "The lowest plasmon is taken as the first energy at which ε₁ rises through zero with an ε₂ under 2, or under 5 if that zero is sharp. The strongest peak of energy loss can lie far higher."], "structure": {"cell": {"a": 10.548, "b": 4.295, "c": 8.404, "beta": 113.29}, "sites": [["Y", "2a", 0, 0, 0], ["Y", "4i", 0.3494, 0, 0.3156], ["Cu", "4i", 0.0687, 0, 0.4122], ["Cu", "4i", 0.2705, 0, 0.947], ["Ag", "4i", 0.3619, 0, 0.7018]], "relaxed_in": "r²SCAN", "starting_structure": "a calculated one from the Alexandria database"}, "values": {"unscreened_plasma_energy_of_free_electrons_eV": 4.66, "least_unscreened_plasma_energy_over_polarisations_eV": 3.62, "polarisation_of_plasmon_and_onset": "in the direction in which the crystal conducts best", "lowest_plasmon_eV": 5.06, "interband_onset_eV": null, "reflectance_percent": {"450 nm": 40, "550 nm": 68, "633 nm": 75, "650 nm": 76}, "permittivity_at_633_nm": {"ε1": -12, "ε2": 9.1}, "dip_in_reflectance": {"wavelength_nm": 440, "reflectance_percent": 40}, "interband_ε2": {"0.5 eV": 94, "0.75 eV": 61, "1 eV": 41, "1.25 eV": 29, "1.5 eV": 18, "2 eV": 8.3, "3 eV": 8.1, "5 eV": 3.5}, "plasmonic_quality_−ε1/ε2_at_633_nm": 1.4, "colour_CIELAB": {"L*": 85, "a*": -1, "b*": 24, "C*": 24}, "sunlight_absorbed_by_an_opaque_piece_percent": 30, "daylight_through_a_10_nm_film_percent": 46, "width_of_hyperbolic_range_eV": 0.0, "absorption_of_a_small_sphere_in_water_um2_per_um3": {"400 to 700 nm": 31, "700 to 1350 nm": 3.4}, "mean_interband_ε2_from_800_to_2500_nm": 45}, "ground_state": {"method": "r²SCAN", "program": "dft", "energy_above_hull_meV_per_atom": 46, "magnetic_order": "none"}, "notes_on_the_results": {"notes": ["The free electrons' plasma energy is 4.66 eV (5.3 along b, 4.9 at 28° from c and 3.6 at 51° from a). The plasmon is given for light polarised in the direction in which the crystal conducts best. With the transitions between bands, the lowest plasmon lies at 5.06 eV, where that polarisation's ε₁ rises through zero and ε₂, with the free electrons' part, is 3.0. With such a loss a zero counts only if its width is under a fifth of its energy, and this one's width is 0.99 eV.", "Up to 8 eV, the mean ε₂ of the transitions between bands has local peaks of 8.1 at 3.1 eV and 5.5 at 5.9 eV. For light polarised in the direction in which the crystal conducts best, the ε₂ of the transitions between bands is already over 1 at 0.3 eV, the lowest energy that is looked at, so no onset is given. A clear window, in which it stays under 1 just above the plasmon, is looked for only where the plasmon lies under 5 eV.", "At 633 nm, by axis, ε is −14 + 7.9i along b, −13 + 7.5i at 6° from c and −11 + 12i nearly perpendicular to the bc plane. Depending on the polarisation, the reflectance runs from 68 to 80%, a contrast of 12 points.", "Between 0.5 and 5 eV, a small sphere of it in water absorbs with its most prominent peak at 4.72 eV, where its cross-section for each volume is 106 μm² per μm³ and ε is −2.0 + 3.5i for the polarisation that absorbs most. The sphere's plasmon needs ε₁ near −3.5 and a small ε₂.", "From 4.95 eV to 5.96 eV, ε₁ is negative for one polarisation and positive for another, and that is the widest of several such stretches. But to count as hyperbolic it has to be larger in size than ε₂ in both, and no such range is 0.05 eV wide. Within that stretch it comes nearest at 5.23 eV, where ε is −1.0 + 3.9i at 57° from c and 0.97 + 3.7i at 33° from a."]}, "run_times": {"this_property": ["r²SCAN single point with independent-particle optics (9 atoms, 384 k-points, 96-point k-mesh for the optics, 142 bands, k·p interpolation between the k-points): 2.8 min on 4 vCPUs (AMD EPYC)."]}}